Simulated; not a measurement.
{"formula": "HgOsO4", "space_group": "C2/c", "property": "plasma frequency and Fermi velocity", "method": {"name": "r²SCAN+rVV10", "program": "The DFT code and BoltzTraP2 26.3.1", "known_error": "In our tests on 28 metals, its plasma frequencies missed the measured ones by 13% in the median and were mostly too high, most of all in the magnets Fe and FeSn, at 1.7 and 2.6 times the measured."}, "caution": "Some of these results are doubtful; see the notes after them.", "values": {"plasma_frequency_eV": null, "rms_fermi_velocity_1e5_m_per_s": null, "resistivity_times_mean_free_path_1e-16_ohm_m2": null}, "structure": {"cell": {"a": 9.038, "b": 10.595, "c": 5.407, "beta": 120.97}, "sites": [["Hg", "4e", 0, 0.0092, 0.25], ["Os", "4e", 0, 0.6381, 0.25], ["O", "8f", 0.0985, 0.2665, 0.048], ["O", "8f", 0.1541, 0.4536, 0.7428]], "relaxed_in": "r²SCAN+rVV10", "starting_structure": "a calculated one from the Alexandria database"}, "ground_state": {"method": "r²SCAN+rVV10", "program": "dft", "energy_above_hull_meV_per_atom": 97, "magnetic_order": "none"}, "notes_on_the_results": {"notes": ["The sums over the Fermi surface are at 300 K, without spin–orbit coupling. The plasma frequency is Drude's, unscreened. All electrons are taken to have one mean free path λ, which isn't calculated. Correlations that make electrons heavier are left out. The figures below failed a check, so they are only a guide, and aren't given as values.", "The plasma frequency is 1.78 eV at 2° from c, 0.73 at 2° from the normal to the bc plane and 0.63 along b, with a root mean square of 1.17. The root-mean-square velocity is 1.64 × 10⁵ m/s. On their own k-mesh, these sums have 0.36 states per eV and atom at the Fermi level.", "The resistivity times λ is 46.3 × 10⁻¹⁶ Ω m² at 7° from c, 104 at 7° from the normal to the bc plane and 174 along b, with a harmonic mean of 81.2.", "These figures fail our check of the slopes at some points, where the interpolated ones are about 7% too shallow."]}, "run_times": {"this_property": ["r²SCAN+rVV10 single point with band energies, 25 runs (12 atoms, 192 k-points): from 12 s (bands at 109 k-points) to 67 s (bands at 1,433 k-points) on 16 vCPUs, summing to 16 min.", "BoltzTraP2, band interpolation and Boltzmann transport, 4 runs (12 atoms, 5 bands): from 5 s (109 irreducible k-points) to 22 s (2,063 irreducible k-points) on 4 vCPUs (AMD EPYC), summing to 40 s.", "BoltzTraP2, band interpolation and Boltzmann transport, 2 runs (12 atoms, 5 bands): 86 s (5,892 irreducible k-points) and 15 min (15,764 irreducible k-points) on 32 vCPUs (AMD EPYC).", "Together these used 13 vCPU-hours."]}}